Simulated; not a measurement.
{"material": "YIr on c-BN(110)", "family": "contacts to nitride semiconductors", "design": {"semiconductor": "c-BN", "face": "(110)", "contact": "YIr"}, "name": "YIr on c-BN(110)", "semiconductor": "c-BN", "semiconductor_face": "(110)", "contact": "YIr", "contact_structure": "relaxed from COD 1523282", "contact_space_group": "Pm-3m", "spin": "none, so any magnetic order is left out", "terminating_element": null, "segregated_element": null, "method": "Periodic cells of alternating semiconductor and contact, each with two interfaces and its own orientation of the contact, which takes the strain. The learned potential PET-MAD chose each cell's endings and arrangement. Our DFT code then relaxed all but the semiconductor's middle in r²SCAN (PAW, 480 eV). A barrier joins r²SCAN's Fermi level to the bulk's HSE06 band edges through the electrostatic potential in that middle, with spin–orbit coupling in the valence edge. It and the interface energy are means of the cell's two interfaces. The interface energy is against the bulk semiconductor and the strained contact, whose strain energy is the learned potential's, at the chemical potentials given, which are in the middle of any range that is left free, and against the pure element for any added atoms. That with no reservoir has each cell at the potentials that favour it least, of those that the two crystals allow. A relaxation has settled once its forces are under 0.12 eV/Å and the next step promises under 0.03 eV, or once they are under 0.35 eV/Å and two steps have gained under 0.03 eV.", "check_against_measurements": {"summary": "This method failed its comparison with measurements on such contacts. Against published electron barriers of 13 contacts on GaN and AlN, it was 1.16 eV off (root mean square), though studies of n-type and p-type layers differ by more than that among themselves. Within one study, the difference between two contacts was 1.00 eV off, which is worse than the 0.42 eV of predicting none. AlGaN₂, BN, most compounds and interface energies are unchecked. That comparison came before the search was made to favour stoichiometric faces, and a rerun of most of its cases was still worse than predicting none. The calculated gaps of GaN and AlN are 3.15 and 5.61 eV, against a measured 3.43 (Liu et al., MRS Proceedings) and 6.02 (Physical Review B 82, 075208, 2010). So these values are this method's, and aren't known to be a real contact's.", "properties": {}}, "notes": ["every interface is clean and at 0 K; the search lets the outer 3 to 4 Å of each crystal mix, which for a reactive metal can take up most or all of the contact, as that may be only 11 Å thick", "the search is short and can miss the lowest arrangement, and the barriers have no image lowering or band bending", "the k-mesh is shifted to leave out the zone's centre, so states at a band's very edge aren't sampled; a negative barrier means that the Fermi level lies in the band, and its size is rough", "VASP supplied the band edges' small steps from the k-mesh to the true extrema, and the spin–orbit shift", "in choosing the cells, any more or less N than a stoichiometric face has was priced at whichever end of the semiconductor's range of chemical potentials favours it least"], "electron_barrier_eV": 2.18, "hole_barrier_eV": 3.6, "hse06_band_gap_eV": 5.78, "interface_energy_J_per_m2": 2.89, "interface_energy_with_no_reservoir_J_per_m2": 3.49, "values_are": "means over the cells", "cells_without_a_result": 0, "barrier_standard_error_eV": 0.28, "barrier_standard_error_is": "from these cells' scatter", "chemical_potentials_against_the_elements_eV": {"B": -1.32, "N": -1.32, "Y": -0.88, "Ir": -0.88}, "cells": [{"contact_face": "(100)", "contact_strains_percent": [5.8, -0.3], "area_angstrom2": 36.9, "formula": "B64Ir12N64Y15", "electron_barrier_eV": 1.89, "hole_barrier_eV": 3.89, "interface_energy_J_per_m2": 3.06, "k_mesh": [6, 4, 1], "largest_force_eV_per_angstrom": 0.204, "relaxation_settled": true, "thickest_mixed_layer_angstrom": 0.0, "contact_atoms": 27, "contact_atoms_over_3.6_angstrom_from_the_semiconductors": 21, "structure_from_the_learned_potential": {"lattice_angstrom": [[-5.11, 0.0, 0.0], [-2.555, -7.227, 0.0], [-1.291, -1.8, 37.101]], "species": ["Ir", "Ir", "Ir", "Y", "Y", "Y", "N", "N", "N", "N", "B", "B", "B", "B", "N", "N", "N", "N", "B", "B", "B", "B", "N", "N", "N", "N", "B", "B", "B", "B", "N", "N", "N", "B", "B", "N", "B", "B", "N", "N", "N", "N", "B", "B", "B", "B", "N", "N", "N", "N", "B", "B", "B", "B", "N", "N", "N", "N", "B", "B", "B", "B", "N", "N", "N", "N", "B", "B", "B", "B", "N", "N", "N", "N", "B", "B", "B", "B", "N", "N", "N", "N", "B", "B", "B", "B", "N", "N", "N", "N", "B", "B", "B", "B", "B", "B", "B", "B", "N", "N", "N", "N", "B", "B", "B", "B", "N", "N", "N", "N", "B", "B", "B", "B", "N", "N", "N", "N", "B", "B", "B", "B", "N", "N", "N", "N", "B", "B", "B", "B", "N", "N", "N", "N", "Y", "Y", "Y", "Ir", "Ir", "Ir", "Y", "Y", "Y", "Ir", "Ir", "Ir", "Y", "Y", "Y", "Ir", "Ir", "Ir", "Y", "Y", "Y"], "cartesian_positions_angstrom": [[-1.268, -0.616, -13.475], [-6.38, -5.396, -13.456], [-3.823, -2.971, -13.383], [-3.828, -5.37, -11.994], [-1.269, -3.082, -11.885], [-3.827, -0.56, -11.875], [-2.562, -1.034, -9.632], [-5.104, -4.622, -9.631], [-2.554, -4.615, -9.628], [-5.095, -1.035, -9.627], [-6.385, -5.318, -9.4], [-1.274, -1.689, -9.367], [-3.827, -5.286, -9.323], [-3.827, -1.705, -9.318], [-6.383, -6.388, -8.352], [-1.275, -2.768, -8.334], [-3.826, -6.392, -8.344], [-3.831, -2.788, -8.319], [-5.105, -7.258, -8.3], [-5.112, -3.646, -8.294], [-2.549, -3.644, -8.291], [0.006, -0.034, -8.293], [-2.555, -0.93, -7.036], [-5.115, -4.55, -7.035], [-2.55, -4.551, -7.036], [-5.111, -0.932, -7.034], [-1.276, -1.818, -6.974], [-6.388, -5.442, -6.99], [-3.831, -5.435, -6.978], [-3.835, -1.823, -6.967], [-1.28, -2.728, -5.746], [-6.389, -6.34, -5.755], [-3.835, -6.342, -5.752], [-5.115, -3.627, -5.727], [-5.114, -7.234, -5.727], [-3.837, -2.734, -5.743], [-2.556, -3.628, -5.726], [-2.553, -7.233, -5.732], [-5.119, -4.526, -4.474], [-2.56, -0.906, -4.477], [-5.111, -0.904, -4.479], [-2.554, -4.528, -4.471], [-1.28, -1.804, -4.45], [-3.836, -5.424, -4.454], [-6.39, -5.432, -4.454], [-3.834, -1.808, -4.452], [-6.387, -6.323, -3.194], [-3.832, -6.323, -3.194], [-3.832, -2.71, -3.194], [-1.278, -2.71, -3.194], [-5.11, -3.613, -3.194], [-2.555, -3.613, -3.194], [-2.555, 0.0, -3.194], [0.0, 0.0, -3.194], [-5.11, -4.517, -1.916], [-2.555, -4.517, -1.916], [-2.555, -0.903, -1.916], [-5.11, -0.903, -1.916], [-3.832, -1.807, -1.916], [-1.278, -1.807, -1.916], [-3.832, -5.42, -1.916], [-6.387, -5.42, -1.916], [-3.832, -2.71, -0.639], [-1.278, -2.71, -0.639], [-3.832, -6.323, -0.639], [-6.387, -6.323, -0.639], [-2.555, 0.0, -0.639], [0.0, 0.0, -0.639], [-2.555, -3.613, -0.639], [-5.11, -3.613, -0.639], [-2.555, -0.903, 0.639], [-5.11, -0.903, 0.639], [-2.555, -4.517, 0.639], [-5.11, -4.517, 0.639], [-3.832, -5.42, 0.639], [-6.387, -5.42, 0.639], [-1.278, -1.807, 0.639], [-3.832, -1.807, 0.639], [-3.832, -6.323, 1.916], [-6.387, -6.323, 1.916], [-1.278, -2.71, 1.916], [-3.832, -2.71, 1.916], [-2.555, -3.613, 1.916], [-5.11, -3.613, 1.916], [0.0, 0.0, 1.916], [-2.555, 0.0, 1.916], [-2.555, -4.517, 3.194], [-5.11, -4.517, 3.194], [-5.11, -0.903, 3.194], [-2.555, -0.903, 3.194], [-1.278, -1.807, 3.194], [-3.832, -1.807, 3.194], [-6.387, -5.42, 3.194], [-3.832, -5.42, 3.194], [-5.108, -3.614, 4.448], [-2.553, -3.614, 4.452], [-5.11, -7.228, 4.448], [-2.553, -7.229, 4.452], [-3.832, -6.328, 4.476], [-3.831, -2.713, 4.477], [-1.276, -2.712, 4.477], [-6.387, -6.327, 4.475], [-3.835, -1.81, 5.725], [-6.391, -5.424, 5.724], [-1.28, -1.808, 5.727], [-3.834, -5.425, 5.73], [-5.114, -4.525, 5.748], [-2.56, -0.914, 5.748], [-2.558, -4.525, 5.756], [-5.111, -0.918, 5.751], [-5.112, -3.621, 6.978], [-5.108, -7.229, 6.974], [-2.556, -3.613, 6.985], [-2.559, -7.235, 6.984], [-3.837, -2.726, 7.033], [-6.392, -6.342, 7.037], [-1.276, -2.724, 7.035], [-3.83, -6.341, 7.039], [-3.832, -5.437, 8.295], [-3.84, -1.824, 8.295], [-6.391, -5.438, 8.3], [-1.275, -1.822, 8.295], [-5.111, -4.58, 8.328], [-2.558, -0.962, 8.342], [-2.558, -4.562, 8.351], [-5.113, -0.953, 8.347], [-5.114, -7.077, 9.323], [-5.112, -3.503, 9.328], [-2.557, -3.47, 9.374], [-2.556, -7.112, 9.4], [-3.837, -6.408, 9.631], [-6.389, -6.407, 9.639], [-1.263, -2.82, 9.632], [-3.852, -2.821, 9.634], [-5.122, -2.361, 11.889], [-2.569, -4.888, 11.898], [-5.126, -7.175, 12.005], [-5.122, -4.774, 13.396], [-2.567, -7.197, 13.471], [-2.565, -2.417, 13.488], [-5.118, -7.21, 15.255], [-2.562, -4.792, 15.225], [-5.117, -2.392, 15.221], [-2.562, -7.206, 16.88], [-5.117, -4.794, 16.88], [-2.561, -2.39, 16.887], [-5.116, -7.207, 18.558], [-2.561, -4.797, 18.559], [-5.116, -2.388, 18.558], [-2.56, -7.206, 20.237], [-5.114, -4.795, 20.236], [-2.559, -2.391, 20.228], [-5.113, -7.21, 21.86], [-2.558, -4.791, 21.892], [-5.112, -2.392, 21.896]]}, "structure_relaxed_in_r2scan": {"lattice_angstrom": [[-5.11, 0.0, 0.0], [-2.555, -7.227, 0.0], [-1.289, -1.731, 36.934]], "species": ["Ir", "Ir", "Ir", "Y", "Y", "Y", "N", "N", "N", "N", "B", "B", "B", "B", "N", "N", "N", "N", "B", "B", "B", "B", "N", "N", "N", "N", "B", "B", "B", "B", "N", "N", "N", "B", "B", "N", "B", "B", "N", "N", "N", "N", "B", "B", "B", "B", "N", "N", "N", "N", "B", "B", "B", "B", "N", "N", "N", "N", "B", "B", "B", "B", "N", "N", "N", "N", "B", "B", "B", "B", "N", "N", "N", "N", "B", "B", "B", "B", "N", "N", "N", "N", "B", "B", "B", "B", "N", "N", "N", "N", "B", "B", "B", "B", "B", "B", "B", "B", "N", "N", "N", "N", "B", "B", "B", "B", "N", "N", "N", "N", "B", "B", "B", "B", "N", "N", "N", "N", "B", "B", "B", "B", "N", "N", "N", "N", "B", "B", "B", "B", "N", "N", "N", "N", "Y", "Y", "Y", "Ir", "Ir", "Ir", "Y", "Y", "Y", "Ir", "Ir", "Ir", "Y", "Y", "Y", "Ir", "Ir", "Ir", "Y", "Y", "Y"], "cartesian_positions_angstrom": [[-1.259, -0.768, -13.447], [-6.35, -5.652, -13.382], [-3.867, -3.171, -13.387], [-3.814, -5.507, -11.908], [-1.276, -3.292, -11.78], [-3.823, -0.762, -11.822], [-2.581, -0.918, -9.584], [-5.107, -4.585, -9.616], [-2.558, -4.587, -9.617], [-5.078, -0.917, -9.582], [-6.387, -5.299, -9.425], [-1.275, -1.732, -9.627], [-3.833, -5.243, -9.298], [-3.829, -1.604, -9.302], [-6.386, -6.324, -8.308], [-1.276, -2.718, -8.323], [-3.832, -6.339, -8.295], [-3.831, -2.725, -8.314], [-5.116, -7.226, -8.336], [-5.121, -3.592, -8.336], [-2.541, -3.592, -8.336], [0.008, 0.001, -8.335], [-2.556, -0.9, -7.02], [-5.107, -4.51, -7.025], [-2.555, -4.509, -7.027], [-5.11, -0.899, -7.018], [-1.278, -1.808, -7.038], [-6.386, -5.408, -7.015], [-3.831, -5.411, -6.996], [-3.833, -1.796, -6.995], [-1.276, -2.712, -5.748], [-6.385, -6.322, -5.75], [-3.831, -6.324, -5.745], [-5.11, -3.612, -5.747], [-5.108, -7.229, -5.745], [-3.83, -2.713, -5.744], [-2.55, -3.613, -5.746], [-2.553, -7.226, -5.745], [-5.107, -4.518, -4.469], [-2.556, -0.905, -4.467], [-5.108, -0.904, -4.468], [-2.555, -4.518, -4.468], [-1.277, -1.806, -4.472], [-3.831, -5.422, -4.468], [-6.386, -5.419, -4.47], [-3.832, -1.808, -4.467], [-6.387, -6.323, -3.194], [-3.832, -6.323, -3.194], [-3.832, -2.71, -3.194], [-1.278, -2.71, -3.194], [-5.11, -3.613, -3.194], [-2.555, -3.613, -3.194], [-2.555, 0.0, -3.194], [0.0, 0.0, -3.194], [-5.11, -4.517, -1.916], [-2.555, -4.517, -1.916], [-2.555, -0.903, -1.916], [-5.11, -0.903, -1.916], [-3.832, -1.807, -1.916], [-1.278, -1.807, -1.916], [-3.832, -5.42, -1.916], [-6.387, -5.42, -1.916], [-3.832, -2.71, -0.639], [-1.278, -2.71, -0.639], [-3.832, -6.323, -0.639], [-6.387, -6.323, -0.639], [-2.555, 0.0, -0.639], [0.0, 0.0, -0.639], [-2.555, -3.613, -0.639], [-5.11, -3.613, -0.639], [-2.555, -0.903, 0.639], [-5.11, -0.903, 0.639], [-2.555, -4.517, 0.639], [-5.11, -4.517, 0.639], [-3.832, -5.42, 0.639], [-6.387, -5.42, 0.639], [-1.278, -1.807, 0.639], [-3.832, -1.807, 0.639], [-3.832, -6.323, 1.916], [-6.387, -6.323, 1.916], [-1.278, -2.71, 1.916], [-3.832, -2.71, 1.916], [-2.555, -3.613, 1.916], [-5.11, -3.613, 1.916], [0.0, 0.0, 1.916], [-2.555, 0.0, 1.916], [-2.555, -4.517, 3.194], [-5.11, -4.517, 3.194], [-5.11, -0.903, 3.194], [-2.555, -0.903, 3.194], [-1.278, -1.807, 3.194], [-3.832, -1.807, 3.194], [-6.387, -5.42, 3.194], [-3.832, -5.42, 3.194], [-5.11, -3.61, 4.465], [-2.553, -3.609, 4.47], [-5.109, -7.223, 4.465], [-2.554, -7.222, 4.467], [-3.832, -6.32, 4.472], [-3.833, -2.708, 4.47], [-1.275, -2.705, 4.472], [-6.385, -6.319, 4.472], [-3.834, -1.805, 5.748], [-6.392, -5.416, 5.751], [-1.278, -1.8, 5.748], [-3.832, -5.416, 5.75], [-5.112, -4.516, 5.74], [-2.558, -0.9, 5.742], [-2.557, -4.516, 5.744], [-5.109, -0.895, 5.748], [-5.111, -3.602, 6.994], [-5.11, -7.215, 6.995], [-2.556, -3.613, 7.035], [-2.556, -7.211, 7.015], [-3.834, -2.705, 7.023], [-6.386, -6.314, 7.03], [-1.278, -2.705, 7.018], [-3.835, -6.313, 7.03], [-3.821, -5.394, 8.338], [-3.839, -1.802, 8.338], [-6.4, -5.394, 8.339], [-1.27, -1.801, 8.334], [-5.11, -4.527, 8.312], [-2.555, -0.914, 8.295], [-2.555, -4.52, 8.323], [-5.11, -0.898, 8.309], [-5.111, -7.046, 9.298], [-5.11, -3.411, 9.307], [-2.554, -3.533, 9.619], [-2.554, -7.099, 9.427], [-3.837, -6.39, 9.617], [-6.383, -6.387, 9.618], [-1.246, -2.72, 9.581], [-3.862, -2.724, 9.584], [-5.112, -2.515, 11.822], [-2.565, -5.037, 11.794], [-5.104, -7.249, 11.914], [-5.157, -4.913, 13.39], [-2.527, -7.398, 13.387], [-2.548, -2.509, 13.45], [-5.111, -7.344, 15.174], [-2.574, -4.93, 15.12], [-5.112, -2.523, 15.147], [-2.557, -7.336, 16.796], [-5.126, -4.927, 16.797], [-2.559, -2.528, 16.811], [-5.116, -7.334, 18.47], [-2.564, -4.928, 18.47], [-5.118, -2.519, 18.469], [-2.557, -7.332, 20.145], [-5.125, -4.923, 20.142], [-2.558, -2.525, 20.128], [-5.11, -7.336, 21.766], [-2.573, -4.923, 21.822], [-5.112, -2.516, 21.79]]}}, {"contact_face": "(100)", "contact_strains_percent": [0.4, -5.4], "area_angstrom2": 55.4, "formula": "B90Ir20N90Y25", "electron_barrier_eV": 2.46, "hole_barrier_eV": 3.32, "interface_energy_J_per_m2": 2.71, "rough_electron_barriers_at_the_semiconductors_upper_and_lower_faces_from_the_field_in_its_middle_eV": [2.72, 2.21], "k_mesh": [4, 4, 1], "largest_force_eV_per_angstrom": 0.103, "relaxation_settled": true, "thickest_mixed_layer_angstrom": 0.0, "contact_atoms": 45, "contact_atoms_over_3.6_angstrom_from_the_semiconductors": 34, "structure_from_the_learned_potential": {"lattice_angstrom": [[0.0, 7.227, 0.0], [-7.665, 0.0, 0.0], [-0.827, 0.08, 36.291]], "species": ["Ir", "Ir", "Ir", "Ir", "Ir", "Y", "Y", "Y", "Y", "Y", "N", "N", "N", "N", "N", "N", "B", "B", "B", "B", "B", "B", "N", "N", "N", "B", "N", "N", "B", "B", "N", "B", "B", "B", "N", "N", "N", "N", "N", "N", "B", "B", "B", "B", "B", "B", "N", "B", "N", "N", "B", "N", "N", "B", "B", "B", "N", "B", "N", "N", "N", "N", "N", "N", "B", "B", "B", "B", "B", "B", "N", "N", "N", "N", "N", "N", "B", "B", "B", "B", "B", "B", "N", "N", "N", "N", "N", "N", "B", "B", "B", "B", "B", "B", "N", "N", "N", "N", "N", "N", "B", "B", "B", "B", "B", "B", "N", "N", "N", "N", "N", "N", "B", "B", "B", "B", "B", "B", "N", "N", "N", "N", "N", "N", "B", "B", "B", "B", "B", "B", "N", "N", "N", "N", "N", "N", "B", "B", "B", "B", "B", "B", "B", "N", "B", "N", "N", "N", "N", "B", "B", "B", "N", "B", "B", "B", "B", "B", "N", "N", "B", "N", "N", "N", "N", "B", "B", "B", "B", "N", "N", "B", "N", "N", "B", "N", "N", "B", "B", "B", "B", "B", "N", "N", "B", "N", "N", "N", "N", "Y", "B", "Y", "Y", "Y", "Y", "Ir", "Ir", "Ir", "Ir", "Ir", "Y", "Y", "Y", "Y", "Y", "Ir", "Ir", "Ir", "Ir", "Ir", "Y", "Y", "Y", "Y", "Y", "Ir", "Ir", "Ir", "Ir", "Ir", "Y", "Y", "Y", "Y", "Y"], "cartesian_positions_angstrom": [[-7.644, 2.062, -13.489], [-3.092, 0.65, -13.537], [-6.182, 6.376, -13.484], [-4.634, 3.539, -13.491], [-1.51, 4.981, -13.455], [-5.343, 1.342, -11.91], [-3.844, 5.785, -11.929], [-6.926, 4.149, -11.795], [-2.316, 2.781, -11.858], [-0.816, -0.071, -11.766], [-7.66, 6.176, -9.642], [-2.548, 6.176, -9.628], [-7.654, 2.687, -9.591], [-5.085, 6.202, -9.609], [-5.122, 2.62, -9.606], [-2.561, 2.664, -9.561], [-1.271, 1.853, -9.534], [-3.824, 1.915, -9.427], [-1.272, 5.483, -9.37], [-6.408, 1.961, -9.349], [-6.371, 5.539, -9.343], [-3.819, 5.528, -9.295], [-6.399, 0.844, -8.345], [-1.274, 0.844, -8.344], [-3.824, 0.846, -8.352], [-2.545, -0.018, -8.309], [-1.276, 4.453, -8.308], [-6.376, 4.462, -8.314], [-0.002, 3.579, -8.286], [-5.101, -0.012, -8.298], [-3.829, 4.446, -8.306], [-2.546, 3.563, -8.292], [-5.107, 3.579, -8.291], [-0.01, -0.021, -8.296], [0.004, 2.678, -7.024], [-2.553, 6.3, -7.035], [-5.104, 6.301, -7.033], [-5.108, 2.674, -7.032], [0.002, 6.308, -7.037], [-2.55, 2.677, -7.028], [-1.275, 1.782, -7.002], [-3.822, 1.785, -6.99], [-1.273, 5.406, -6.985], [-6.388, 1.791, -6.976], [-6.386, 5.412, -6.983], [-3.827, 5.403, -6.975], [-1.273, 4.501, -5.749], [0.005, 3.601, -5.728], [-1.272, 0.89, -5.746], [-3.826, 0.878, -5.753], [-2.552, 3.599, -5.735], [-6.38, 4.504, -5.751], [-6.388, 0.886, -5.743], [-5.103, 3.604, -5.732], [-5.107, -0.008, -5.733], [-2.544, -0.011, -5.729], [-3.83, 4.505, -5.743], [-0.0, -0.012, -5.725], [0.007, 2.704, -4.469], [-5.106, 2.707, -4.475], [-2.557, 6.319, -4.47], [-7.665, 6.315, -4.468], [-5.109, 6.321, -4.474], [-2.56, 2.707, -4.472], [-1.276, 1.813, -4.456], [-3.832, 1.8, -4.465], [-6.385, 5.419, -4.458], [-1.28, 5.419, -4.458], [-6.382, 1.807, -4.455], [-3.831, 5.419, -4.454], [-1.278, 4.517, -3.194], [-1.278, 0.903, -3.194], [-6.387, 4.517, -3.194], [-6.387, 0.903, -3.194], [-3.832, 4.517, -3.194], [-3.832, 0.903, -3.194], [0.0, 0.0, -3.194], [0.0, 3.613, -3.194], [-5.11, 0.0, -3.194], [-5.11, 3.613, -3.194], [-2.555, 0.0, -3.194], [-2.555, 3.613, -3.194], [0.0, 6.323, -1.916], [0.0, 2.71, -1.916], [-5.11, 6.323, -1.916], [-5.11, 2.71, -1.916], [-2.555, 6.323, -1.916], [-2.555, 2.71, -1.916], [-6.387, 1.807, -1.916], [-6.387, 5.42, -1.916], [-3.832, 1.807, -1.916], [-3.832, 5.42, -1.916], [-1.278, 1.807, -1.916], [-1.278, 5.42, -1.916], [-6.387, 0.903, -0.639], [-6.387, 4.517, -0.639], [-3.832, 0.903, -0.639], [-3.832, 4.517, -0.639], [-1.278, 0.903, -0.639], [-1.278, 4.517, -0.639], [-5.11, 3.613, -0.639], [-5.11, 7.227, -0.639], [-2.555, 3.613, -0.639], [-2.555, 7.227, -0.639], [0.0, 3.613, -0.639], [0.0, 7.227, -0.639], [-5.11, 2.71, 0.639], [-5.11, 6.323, 0.639], [-2.555, 2.71, 0.639], [-2.555, 6.323, 0.639], [-7.665, 2.71, 0.639], [-7.665, 6.323, 0.639], [-3.832, 5.42, 0.639], [-3.832, 1.807, 0.639], [-1.278, 5.42, 0.639], [-1.278, 1.807, 0.639], [-6.387, 5.42, 0.639], [-6.387, 1.807, 0.639], [-3.832, 4.517, 1.916], [-3.832, 0.903, 1.916], [-1.278, 4.517, 1.916], [-1.278, 0.903, 1.916], [-6.387, 4.517, 1.916], [-6.387, 0.903, 1.916], [-2.555, 0.0, 1.916], [-2.555, 3.613, 1.916], [0.0, 0.0, 1.916], [0.0, 3.613, 1.916], [-5.11, 0.0, 1.916], [-5.11, 3.613, 1.916], [-2.555, 6.323, 3.194], [-2.555, 2.71, 3.194], [0.0, 6.323, 3.194], [0.0, 2.71, 3.194], [-5.11, 6.323, 3.194], [-5.11, 2.71, 3.194], [-1.278, 1.807, 3.194], [-1.278, 5.42, 3.194], [-6.387, 1.807, 3.194], [-6.387, 5.42, 3.194], [-3.832, 1.807, 3.194], [-3.832, 5.42, 3.194], [-2.548, 3.618, 4.452], [-3.831, 4.506, 4.467], [-2.553, 0.001, 4.46], [-1.267, 4.507, 4.467], [-1.274, 0.905, 4.48], [-6.394, 0.892, 4.464], [-3.837, 0.897, 4.471], [-5.119, -0.011, 4.464], [-5.111, 3.601, 4.462], [-7.662, -0.006, 4.46], [-6.384, 4.502, 4.471], [-7.654, 3.6, 4.469], [-1.277, 5.425, 5.703], [-3.837, 1.817, 5.705], [-1.268, 1.822, 5.717], [-3.832, 5.43, 5.71], [-2.554, 2.714, 5.738], [-5.104, 6.303, 5.735], [-6.385, 5.405, 5.738], [-2.554, 6.334, 5.751], [-0.011, 6.306, 5.757], [-5.111, 2.694, 5.758], [-7.66, 2.699, 5.767], [-6.391, 1.771, 5.777], [-2.558, 3.646, 6.979], [-5.1, 3.615, 6.996], [-7.624, 0.003, 7.001], [-6.394, 0.834, 7.009], [-3.827, 4.517, 7.004], [-5.149, -0.005, 7.008], [-6.366, 4.481, 7.031], [-1.274, 4.498, 7.024], [-2.572, 0.003, 7.03], [-3.854, 0.897, 7.031], [-1.268, 0.873, 7.061], [-7.633, 3.58, 7.071], [-3.836, 1.994, 8.044], [-1.267, 5.567, 8.066], [-1.269, 2.014, 8.062], [-3.85, 5.494, 8.183], [-2.562, 2.648, 8.268], [-5.104, 6.355, 8.281], [-6.267, 5.35, 8.329], [-2.542, 6.269, 8.328], [-4.998, 2.803, 8.38], [-0.117, 2.774, 8.394], [0.002, 6.197, 8.424], [-6.369, 1.263, 9.396], [-5.3, 3.873, 9.413], [-0.057, 4.224, 10.365], [-1.614, 7.146, 10.464], [-3.162, 2.996, 10.496], [-4.738, 5.918, 10.598], [-5.521, 3.515, 11.85], [-0.841, 2.11, 12.072], [-3.879, 0.8, 12.104], [-7.022, 6.526, 12.113], [-2.335, 5.098, 12.149], [-6.205, 1.435, 13.793], [-4.693, 5.762, 13.915], [-3.144, 2.882, 13.91], [-1.609, 0.007, 13.932], [-0.059, 4.309, 13.871], [-5.446, 3.59, 15.622], [-3.927, 0.712, 15.644], [-2.374, 5.047, 15.644], [-0.83, 2.164, 15.648], [-6.968, 6.494, 15.639], [-6.205, 1.434, 17.398], [-4.678, 5.763, 17.415], [-3.143, 2.88, 17.418], [-1.609, -0.008, 17.423], [-0.071, 4.324, 17.412], [-5.44, 3.597, 19.206], [-3.904, 0.714, 19.201], [-2.371, 5.049, 19.191], [-0.842, 2.155, 19.199], [-6.976, 6.487, 19.196], [-6.21, 1.427, 20.923], [-4.676, 5.768, 20.923], [-3.13, 2.895, 20.94], [-1.607, -0.019, 20.953], [-0.074, 4.318, 20.953]]}, "structure_relaxed_in_r2scan": {"lattice_angstrom": [[0.0, 7.227, 0.0], [-7.665, 0.0, 0.0], [-0.788, 0.364, 36.177]], "species": ["Ir", "Ir", "Ir", "Ir", "Ir", "Y", "Y", "Y", "Y", "Y", "N", "N", "N", "N", "N", "N", "B", "B", "B", "B", "B", "B", "N", "N", "N", "B", "N", "N", "B", "B", "N", "B", "B", "B", "N", "N", "N", "N", "N", "N", "B", "B", "B", "B", "B", "B", "N", "B", "N", "N", "B", "N", "N", "B", "B", "B", "N", "B", "N", "N", "N", "N", "N", "N", "B", "B", "B", "B", "B", "B", "N", "N", "N", "N", "N", "N", "B", "B", "B", "B", "B", "B", "N", "N", "N", "N", "N", "N", "B", "B", "B", "B", "B", "B", "N", "N", "N", "N", "N", "N", "B", "B", "B", "B", "B", "B", "N", "N", "N", "N", "N", "N", "B", "B", "B", "B", "B", "B", "N", "N", "N", "N", "N", "N", "B", "B", "B", "B", "B", "B", "N", "N", "N", "N", "N", "N", "B", "B", "B", "B", "B", "B", "B", "N", "B", "N", "N", "N", "N", "B", "B", "B", "N", "B", "B", "B", "B", "B", "N", "N", "B", "N", "N", "N", "N", "B", "B", "B", "B", "N", "N", "B", "N", "N", "B", "N", "N", "B", "B", "B", "B", "B", "N", "N", "B", "N", "N", "N", "N", "Y", "B", "Y", "Y", "Y", "Y", "Ir", "Ir", "Ir", "Ir", "Ir", "Y", "Y", "Y", "Y", "Y", "Ir", "Ir", "Ir", "Ir", "Ir", "Y", "Y", "Y", "Y", "Y", "Ir", "Ir", "Ir", "Ir", "Ir", "Y", "Y", "Y", "Y", "Y"], "cartesian_positions_angstrom": [[-7.586, 1.852, -13.46], [-3.087, 0.389, -13.535], [-6.158, 6.154, -13.43], [-4.632, 3.319, -13.483], [-1.478, 4.771, -13.418], [-5.234, 1.103, -11.752], [-3.812, 5.515, -11.911], [-6.921, 3.875, -11.706], [-2.35, 2.546, -11.822], [-0.821, -0.184, -11.7], [-7.664, 6.221, -9.597], [-2.544, 6.208, -9.617], [-7.668, 2.762, -9.564], [-5.079, 6.258, -9.622], [-5.147, 2.684, -9.622], [-2.556, 2.759, -9.547], [-1.276, 1.867, -9.644], [-3.819, 1.936, -9.597], [-1.279, 5.515, -9.355], [-6.42, 2.016, -9.409], [-6.367, 5.574, -9.362], [-3.817, 5.587, -9.268], [-6.396, 0.894, -8.344], [-1.277, 0.895, -8.336], [-3.827, 0.906, -8.347], [-2.551, 0.037, -8.34], [-1.276, 4.504, -8.274], [-6.376, 4.519, -8.295], [-0.008, 3.618, -8.313], [-5.093, 0.04, -8.329], [-3.837, 4.5, -8.282], [-2.546, 3.599, -8.323], [-5.115, 3.606, -8.334], [-0.016, 0.023, -8.318], [0.002, 2.708, -7.019], [-2.557, 6.33, -7.027], [-5.109, 6.339, -7.025], [-5.11, 2.702, -7.038], [0.002, 6.33, -7.023], [-2.554, 2.705, -7.02], [-1.28, 1.802, -7.04], [-3.824, 1.805, -7.042], [-1.279, 5.428, -6.996], [-6.391, 1.812, -7.015], [-6.383, 5.434, -7.0], [-3.835, 5.43, -6.987], [-1.278, 4.515, -5.741], [-0.001, 3.608, -5.745], [-1.277, 0.902, -5.751], [-3.832, 0.906, -5.752], [-2.554, 3.603, -5.746], [-6.386, 4.516, -5.747], [-6.386, 0.905, -5.749], [-5.11, 3.609, -5.752], [-5.106, 0.008, -5.744], [-2.555, 0.006, -5.748], [-3.834, 4.514, -5.743], [-0.001, 0.005, -5.744], [0.0, 2.708, -4.469], [-5.11, 2.71, -4.474], [-2.554, 6.324, -4.471], [-7.664, 6.323, -4.47], [-5.109, 6.322, -4.471], [-2.556, 2.706, -4.468], [-1.278, 1.804, -4.471], [-3.833, 1.806, -4.471], [-6.387, 5.42, -4.466], [-1.277, 5.42, -4.465], [-6.387, 1.808, -4.468], [-3.83, 5.419, -4.465], [-1.278, 4.517, -3.194], [-1.278, 0.903, -3.194], [-6.387, 4.517, -3.194], [-6.387, 0.903, -3.194], [-3.832, 4.517, -3.194], [-3.832, 0.903, -3.194], [0.0, 0.0, -3.194], [0.0, 3.613, -3.194], [-5.11, 0.0, -3.194], [-5.11, 3.613, -3.194], [-2.555, 0.0, -3.194], [-2.555, 3.613, -3.194], [0.0, 6.323, -1.916], [0.0, 2.71, -1.916], [-5.11, 6.323, -1.916], [-5.11, 2.71, -1.916], [-2.555, 6.323, -1.916], [-2.555, 2.71, -1.916], [-6.387, 1.807, -1.916], [-6.387, 5.42, -1.916], [-3.832, 1.807, -1.916], [-3.832, 5.42, -1.916], [-1.278, 1.807, -1.916], [-1.278, 5.42, -1.916], [-6.387, 0.903, -0.639], [-6.387, 4.517, -0.639], [-3.832, 0.903, -0.639], [-3.832, 4.517, -0.639], [-1.278, 0.903, -0.639], [-1.278, 4.517, -0.639], [-5.11, 3.613, -0.639], [-5.11, 7.227, -0.639], [-2.555, 3.613, -0.639], [-2.555, 7.227, -0.639], [0.0, 3.613, -0.639], [0.0, 7.227, -0.639], [-5.11, 2.71, 0.639], [-5.11, 6.323, 0.639], [-2.555, 2.71, 0.639], [-2.555, 6.323, 0.639], [-7.665, 2.71, 0.639], [-7.665, 6.323, 0.639], [-3.832, 5.42, 0.639], [-3.832, 1.807, 0.639], [-1.278, 5.42, 0.639], [-1.278, 1.807, 0.639], [-6.387, 5.42, 0.639], [-6.387, 1.807, 0.639], [-3.832, 4.517, 1.916], [-3.832, 0.903, 1.916], [-1.278, 4.517, 1.916], [-1.278, 0.903, 1.916], [-6.387, 4.517, 1.916], [-6.387, 0.903, 1.916], [-2.555, 0.0, 1.916], [-2.555, 3.613, 1.916], [0.0, 0.0, 1.916], [0.0, 3.613, 1.916], [-5.11, 0.0, 1.916], [-5.11, 3.613, 1.916], [-2.555, 6.323, 3.194], [-2.555, 2.71, 3.194], [0.0, 6.323, 3.194], [0.0, 2.71, 3.194], [-5.11, 6.323, 3.194], [-5.11, 2.71, 3.194], [-1.278, 1.807, 3.194], [-1.278, 5.42, 3.194], [-6.387, 1.807, 3.194], [-6.387, 5.42, 3.194], [-3.832, 1.807, 3.194], [-3.832, 5.42, 3.194], [-2.555, 3.617, 4.461], [-3.83, 4.516, 4.464], [-2.559, 0.005, 4.474], [-1.28, 4.517, 4.468], [-1.28, 0.904, 4.475], [-6.392, 0.901, 4.466], [-3.834, 0.905, 4.468], [-5.119, -0.003, 4.473], [-5.113, 3.61, 4.47], [-7.66, 0.001, 4.473], [-6.387, 4.511, 4.468], [-7.66, 3.609, 4.482], [-1.284, 5.438, 5.719], [-3.835, 1.817, 5.722], [-1.269, 1.822, 5.733], [-3.839, 5.436, 5.732], [-2.553, 2.72, 5.74], [-5.107, 6.32, 5.731], [-6.384, 5.418, 5.746], [-2.561, 6.345, 5.751], [-0.011, 6.313, 5.75], [-5.111, 2.699, 5.753], [-7.665, 2.709, 5.768], [-6.399, 1.782, 5.794], [-2.567, 3.662, 7.008], [-5.116, 3.616, 7.001], [-7.634, 0.011, 7.026], [-6.402, 0.844, 7.007], [-3.841, 4.528, 6.993], [-5.147, 0.018, 7.032], [-6.374, 4.508, 7.017], [-1.284, 4.525, 7.015], [-2.572, 0.016, 7.073], [-3.848, 0.922, 7.038], [-1.266, 0.897, 7.07], [-7.636, 3.607, 7.088], [-3.821, 2.009, 8.065], [-1.287, 5.586, 8.065], [-1.252, 2.046, 8.088], [-3.892, 5.436, 8.253], [-2.548, 2.665, 8.278], [-5.116, 6.377, 8.271], [-6.28, 5.4, 8.306], [-2.559, 6.269, 8.336], [-4.987, 2.83, 8.376], [-0.108, 2.822, 8.397], [-0.012, 6.211, 8.422], [-6.36, 1.303, 9.408], [-5.129, 4.005, 9.317], [0.057, 4.278, 10.398], [-1.574, 7.164, 10.458], [-3.061, 3.048, 10.524], [-4.675, 6.012, 10.62], [-5.417, 3.605, 11.893], [-0.773, 2.137, 12.057], [-3.793, 0.868, 12.13], [-6.982, 6.575, 12.093], [-2.252, 5.143, 12.157], [-6.141, 1.494, 13.76], [-4.628, 5.826, 13.927], [-3.072, 2.954, 13.916], [-1.541, 0.065, 13.935], [0.006, 4.366, 13.883], [-5.385, 3.648, 15.617], [-3.864, 0.787, 15.622], [-2.312, 5.112, 15.633], [-0.761, 2.222, 15.631], [-6.907, 6.561, 15.617], [-6.145, 1.494, 17.368], [-4.618, 5.831, 17.39], [-3.08, 2.945, 17.391], [-1.55, 0.055, 17.399], [-0.011, 4.386, 17.39], [-5.384, 3.655, 19.157], [-3.84, 0.781, 19.162], [-2.309, 5.118, 19.157], [-0.781, 2.219, 19.158], [-6.926, 6.549, 19.15], [-6.154, 1.482, 20.886], [-4.622, 5.823, 20.859], [-3.07, 2.961, 20.887], [-1.542, 0.053, 20.912], [-0.015, 4.388, 20.911]]}}], "notes_on_the_results": {"notes": ["the search could add or remove atoms at the chemical potentials given, as if from a reservoir, and the interface energy includes what that gained; had the two crystals been their only source, with pure elements left over, the same cells would give 3.49 J/m², or less if those elements reacted in turn"]}, "run_times": ["structure search with the learned potential PET-MAD, 3 runs (142 to 225 atoms): 723 to 987 s each on 16 vCPUs (AMD EPYC, Intel Xeon).", "r²SCAN relaxation in our DFT code, 2 runs (155 to 225 atoms): 373 to 565 s each on 16 vCPUs (AMD EPYC).", "r²SCAN single point in our DFT code (155 atoms): 637 s on 16 vCPUs (Intel Xeon).", "r²SCAN single point in our DFT code (225 atoms): 259 s on 16 vCPUs (Intel Xeon)."]}